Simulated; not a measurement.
{"material": "amorphous Sb₄₀Se₃₃Te₂₇", "family": "selector and phase-change alloys", "design": {"base": "Te", "second": "Sb", "second_percent": 40, "third": "Se", "third_percent": 33, "fourth": null, "fourth_percent": 0}, "nominal_atomic_percent": {"Sb": 40.0, "Se": 33.0, "Te": 27.0}, "method": "One cell of this glass, which learned potentials quenched from the melt and DFT then relaxed. One cell's values scatter about the glass's. The melts were cooled under a load, which was chosen to bring six trial glasses near their measured densities. So fast a quench leaves more disorder than a real glass has, and the composition may really crystallise or unmix. VASP then calculated the cells in r²SCAN+rVV10 at one k-point, without spin. A cell counts as relaxed if no force is over 0.15 eV/Å. A learned potential proposes how the ions follow a strain or a field, and directions in which it slides are pinned. That can leave one cell's modulus a fifth too high. The moduli are Voigt's averages, an upper bound. Neighbours are counted within 0.4 Å of the sum of their covalent radii but not across four-membered rings, and their means are over the atoms. The mean bond length averages each kind of bond's median. The formation energy is from the elements' crystals and molecules, whose runs had their own cutoff and k-meshes, with no correction. The electrons' responses are plain r²SCAN's. The spectrum is of independent electrons on a finer mesh, with the empty bands raised by HSE06's shift. Tauc's line is fitted where α is 100,000 to 400,000 per cm. The index is at 1550 nm, from that spectrum alone. The index leaves out the defects' absorption, below the Tauc gap or under 0.25 eV in r²SCAN. A nearly gapless cell's index can be a fifth from the others'.", "check_against_measurements": {"summary": "Against measurements on chalcogenide films and glasses, this method's mean error, and its root-mean-square error in a change, were: density 3% low and 4% (32 cases, and 1 with no value); Young's modulus 14% low and 20% (32 cases); index 7% high and 11% (18 cases); dielectric constant κ 4% high and 24% (8 cases, and 2 with no value); Tauc gap 22% low and 29% (27 cases). Over amorphous materials of all sorts, they were 1% high and 2% for 50 bond lengths, and 1% high and 13% for 53 coordination numbers. Between like materials the Tauc gap did no better than predicting no change. There were too few cases to judge dielectric constant κ. No formation energy or thermal conductivity was compared.", "properties": {"density": {"bar": "met", "least_change_taken_as_resolved": "10%"}, "Young's modulus": {"bar": "missed, with an error in a change of 20%, against a bar of 13% and 44% for predicting no change", "least_change_taken_as_resolved": "22%"}, "refractive index": {"bar": "missed, with an error in a change of 11%, against a bar of 3.5% and 22% for predicting no change", "least_change_taken_as_resolved": "13%"}, "mean bond length": {"bar": "missed, with an error in a change of 2.7% among films, against a bar of 2% and 22% for predicting no change", "least_change_taken_as_resolved": "4%"}, "mean coordination number": {"bar": "missed, with an error in a change of 13% (15% among films), against a bar of 10% and 69% for predicting no change", "least_change_taken_as_resolved": "17%"}}, "failed": {"Tauc gap, between like materials": "an error in a change of 29%, against a bar of 9% and 24% for predicting no change"}}, "atoms_in_the_cell": {"Sb": 40, "Se": 33, "Te": 27}, "density_g_per_cm3": 5.473, "youngs_modulus_gpa": 19.222, "mean_coordination": 2.56, "mean_bond_length_angstrom": 2.748, "formation_energy_ev_per_atom": -0.102, "bulk_modulus_gpa": 17.06, "shear_modulus_gpa": 7.324, "failures": [], "structure_from_the_learned_potential": {"cubic_cell_side_angstrom": 14.859, "positions_angstrom": {"Sb": [[8.478, 0.843, 13.553], [0.433, 8.537, 1.695], [13.655, 11.279, 13.838], [14.067, 11.029, 9.279], [4.147, 2.701, 0.979], [12.173, 7.487, 13.86], [13.298, 4.687, 7.582], [6.878, 0.144, 9.78], [3.202, 3.053, 9.925], [12.807, 9.534, 4.749], [8.441, 9.58, 2.268], [11.092, 13.295, 10.689], [8.957, 0.639, 4.359], [9.107, 6.301, 10.063], [7.323, 9.143, 7.853], [3.06, 4.892, 6.43], [5.903, 8.53, 11.558], [10.649, 7.475, 7.26], [11.779, 12.443, 2.285], [2.837, 8.224, 4.068], [3.536, 14.567, 6.437], [1.482, 10.696, 6.221], [5.818, 14.076, 2.312], [2.375, 13.835, 14.636], [9.837, 12.136, 6.402], [10.352, 4.087, 1.943], [8.606, 12.717, 14.107], [0.888, 2.506, 4.571], [13.02, 0.177, 5.577], [4.415, 11.419, 8.804], [6.184, 2.772, 6.539], [6.42, 5.061, 3.185], [4.907, 10.281, 0.421], [1.088, 3.927, 13.099], [13.999, 0.248, 13.031], [12.135, 2.097, 10.409], [1.363, 6.539, 9.633], [8.163, 6.372, 14.512], [2.108, 10.117, 12.239], [14.047, 2.806, 1.526]], "Se": [[0.709, 3.976, 10.043], [0.248, 10.893, 3.961], [1.504, 9.694, 9.719], [1.628, 3.912, 0.919], [9.951, 9.126, 5.47], [4.111, 5.249, 8.788], [5.892, 10.309, 2.8], [6.283, 1.068, 12.189], [0.539, 14.84, 4.291], [13.262, 2.862, 5.327], [6.933, 11.792, 8.307], [10.981, 11.561, 8.68], [3.305, 0.296, 1.986], [3.066, 7.967, 1.504], [13.034, 0.0, 9.27], [11.12, 3.491, 8.446], [6.091, 0.229, 5.977], [9.849, 0.798, 10.777], [12.767, 5.079, 1.937], [14.798, 14.423, 0.599], [9.216, 6.415, 2.231], [12.004, 5.965, 5.69], [6.705, 2.688, 9.077], [13.777, 9.225, 7.388], [13.138, 2.713, 14.016], [0.606, 6.836, 3.746], [0.15, 12.628, 12.084], [5.061, 8.477, 9.041], [1.144, 6.6, 7.006], [12.192, 12.087, 5.194], [1.864, 2.547, 6.993], [4.386, 3.332, 3.478], [8.812, 8.912, 10.013]], "Te": [[11.541, 0.66, 3.085], [8.303, 12.296, 11.385], [5.527, 5.804, 0.582], [8.978, 12.366, 2.792], [11.876, 9.542, 1.836], [0.098, 7.202, 14.054], [12.11, 9.708, 12.076], [3.915, 4.045, 12.486], [8.059, 6.047, 7.421], [5.624, 13.036, 14.579], [13.266, 7.008, 9.669], [9.984, 0.092, 6.916], [3.999, 11.977, 5.426], [7.209, 1.503, 1.283], [8.71, 3.308, 5.277], [3.985, 14.32, 9.274], [8.254, 9.611, 14.332], [12.283, 5.503, 11.801], [1.71, 1.271, 12.382], [2.349, 11.364, 1.103], [11.542, 13.219, 14.266], [5.308, 7.008, 4.966], [0.458, 12.966, 7.572], [3.425, 7.611, 12.576], [9.61, 3.913, 14.027], [4.565, 11.5, 11.722], [6.839, 5.726, 11.636]]}}, "structure_relaxed_by_dft": {"cubic_cell_side_angstrom": 14.909, "positions_angstrom": {"Sb": [[8.371, 0.926, 13.4], [0.669, 8.621, 1.756], [13.676, 11.388, 13.768], [14.07, 10.975, 9.405], [4.11, 2.68, 0.853], [12.383, 7.537, 13.935], [13.207, 4.547, 7.607], [6.748, 0.122, 9.682], [3.232, 2.996, 9.93], [12.818, 9.655, 4.707], [8.5, 9.412, 2.312], [10.853, 13.034, 10.734], [9.024, 0.84, 3.959], [9.236, 6.599, 10.129], [7.165, 9.169, 7.718], [2.755, 4.8, 6.356], [6.039, 8.814, 11.531], [10.75, 7.66, 7.27], [11.777, 12.712, 2.285], [3.138, 8.285, 4.135], [3.725, 14.649, 6.226], [1.382, 10.611, 6.238], [5.801, 14.264, 2.233], [2.418, 13.752, 14.627], [9.759, 12.214, 6.191], [10.87, 4.166, 2.351], [8.635, 12.969, 14.22], [0.552, 2.35, 4.675], [13.256, 14.899, 6.536], [4.277, 11.463, 8.8], [6.167, 2.627, 6.491], [6.291, 4.846, 3.211], [4.922, 10.069, 0.563], [1.13, 4.0, 13.052], [14.153, 0.285, 13.037], [12.011, 2.108, 10.426], [1.355, 6.409, 9.745], [8.068, 6.4, 14.822], [2.058, 10.129, 12.341], [14.491, 2.706, 1.505]], "Se": [[0.705, 3.844, 10.108], [0.168, 11.071, 4.023], [1.416, 9.566, 9.862], [1.77, 4.134, 0.861], [9.934, 9.186, 5.384], [4.033, 5.119, 8.596], [5.994, 10.136, 2.935], [6.079, 0.781, 12.137], [0.405, 14.737, 4.567], [12.966, 2.523, 5.543], [6.787, 11.823, 8.318], [11.087, 11.703, 8.532], [3.22, 0.127, 1.903], [3.253, 7.873, 1.555], [13.661, 0.603, 9.171], [10.943, 3.599, 8.609], [6.364, 0.06, 6.054], [9.863, 0.55, 10.464], [13.337, 4.944, 2.257], [0.024, 14.358, 0.545], [8.566, 6.75, 2.528], [12.006, 5.966, 5.764], [6.646, 2.665, 9.069], [13.793, 9.271, 7.397], [13.37, 2.712, 14.112], [0.882, 6.942, 3.883], [0.108, 12.672, 11.941], [4.979, 8.566, 9.062], [0.965, 6.572, 7.154], [12.203, 12.159, 5.202], [1.67, 2.473, 7.036], [4.393, 2.916, 3.451], [8.772, 9.169, 9.806]], "Te": [[11.213, 1.325, 2.184], [8.268, 12.201, 11.526], [5.255, 5.453, 0.581], [9.018, 12.7, 2.927], [12.016, 9.925, 1.804], [0.291, 7.304, 14.116], [12.176, 9.684, 12.067], [3.947, 4.269, 12.369], [8.211, 6.16, 7.519], [5.73, 12.897, 14.708], [13.349, 6.891, 9.757], [10.121, 0.171, 6.519], [3.907, 11.955, 5.448], [7.118, 1.603, 1.019], [8.62, 3.446, 5.294], [3.91, 14.415, 9.143], [8.368, 9.417, 14.38], [12.325, 5.511, 11.956], [1.899, 1.287, 12.59], [2.423, 11.325, 1.235], [11.686, 13.398, 14.263], [5.316, 6.744, 5.167], [0.624, 12.849, 7.805], [3.665, 7.814, 12.733], [10.177, 4.402, 14.528], [4.368, 11.71, 11.717], [6.974, 6.02, 11.689]]}}, "run_times": ["melt and quench on a learned NEP in LAMMPS, and an anneal on PET-MAD-S 1.6, 6 runs (100 atoms): 908 to 1,480 s each on 4 vCPUs (AMD EPYC).", "r²SCAN+rVV10 relaxation in VASP, 6 runs (100 atoms): 555 to 1,571 s each on 16 vCPUs (AMD EPYC, Intel Xeon).", "r²SCAN response to a field in VASP, 4 runs (100 atoms): 1,823 to 2,206 s each on 16 vCPUs (AMD EPYC, Intel Xeon).", "r²SCAN+rVV10 force constants in VASP, 4 runs (100 atoms): 585 to 752 s each on 16 vCPUs (Intel Xeon).", "r²SCAN+rVV10 elastic constants in VASP, 6 runs (100 atoms): 968 to 1,129 s each on 16 vCPUs (AMD EPYC, Intel Xeon).", "HSE06 levels in VASP, 4 runs (100 atoms): 148 to 245 s each on 16 vCPUs (AMD EPYC, Intel Xeon).", "r²SCAN optical spectrum in VASP, 4 runs (100 atoms): 597 to 732 s each on 16 vCPUs (AMD EPYC, Intel Xeon)."]}